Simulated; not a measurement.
{"formula": "Hf4C3S", "space_group": "R-3m", "property": "orbital make-up of the electronic states", "method": {"name": "r²SCAN, with Löwdin's projections of the states", "program": "our DFT code", "known_error": "In our tests on 61 crystals, our DFT code and VASP agreed within 0.05 eV on a centre and 1 point on a share nine times in ten, but another choice of orbitals often changes a share by 10 to 60% of itself, and typically moves a centre by 0.1 eV, or by 0.3 for an early metal's d and 0.7 for a metal's p."}, "notes": ["Our DFT code projects the states on free atoms' orbitals, made orthogonal by Löwdin's method, and our own script averages over energy, so counts and shares are approximate.", "A shell's centre is the mean energy of the middle 80% of its filled states, over all its element's atoms, and its marks are the means around their 10% and 90% points. Its count includes its share of the bonds, so a formally empty shell has one too.", "Energies are from the Fermi level, and states are counted down to −17 eV. A shell may have gaps between its marks, so its centre is a mean and needn't be a level. Weight in a distant band can pull a mark far out, and the centre too.", "Densities of states are of both spins, and are converged to about 5%, except beside narrow peaks and in dips. Those at the Fermi level are averaged over about 0.1 eV, so beside a steep edge they take in its tail.", "The rest of the states lies in shells that aren't named, such as most elements' outer s, or in no orbital, as between the atoms. Most metals' empty p shells aren't projected on, so their neighbours' counts and shares take in part of that weight.", "These states are calculated without spin–orbit coupling, which would split Hf 5d."], "values": {"filled_shells": {"Hf 5d": {"electrons_per_atom": 2.8, "centre_eV": null, "lower_mark_eV": null, "upper_mark_eV": -1.5}, "C 2p": {"electrons_per_atom": 3.4, "centre_eV": -3.98, "lower_mark_eV": -5.9, "upper_mark_eV": -2.7}, "S 3p": {"electrons_per_atom": 4.7, "centre_eV": -5.9, "lower_mark_eV": -7.7, "upper_mark_eV": -3.5}}, "states_at_the_fermi_level_per_eV_per_atom": 0.25, "mean_states_per_eV_per_atom_in_ranges_from_the_fermi_level": {"−1.5 to 0 eV": 0.13, "−0.3 to 0 eV": 0.14, "0 to 0.3 eV": 0.54, "0 to 1.5 eV": 0.46}, "shares_at_the_fermi_level_percent": {"Hf 5d": 73, "C 2p": 16, "S 3p": 3, "the rest": 8}, "states_at_the_fermi_level_per_eV_per_atom_of_its_element": {"Hf 5d": 0.36, "C 2p": 0.1, "S 3p": 0.063}}, "structure": {"cell": {"a": 3.355, "c": 33.956}, "sites": [["Hf", "6c", 0, 0, 0.1117], ["Hf", "6c", 0, 0, 0.3705], ["C", "3a", 0, 0, 0], ["C", "6c", 0, 0, 0.2533], ["S", "3b", 0, 0, 0.5]], "relaxed_in": "r²SCAN", "starting_structure": "a calculated one, made by putting other elements into a structure from the Materials Project or the Crystallography Open Database and relaxing it with the learned potential PET-OMat"}, "ground_state": {"method": "r²SCAN", "program": "our DFT code", "energy_above_hull_meV_per_atom": 50, "magnetic_order": "none"}, "notes_on_the_results": {"notes": ["Part of Hf 5d lies far down, among the s bands, which pull its lower mark down to −11.0 eV, and can pull its centre too, which comes out at −4.72 eV, so neither is given as a value.", "Within 1.5 eV of the Fermi level the density of states, per eV and atom and averaged over about 0.1 eV, is highest (0.61) at +0.25 eV. It stays above half of that from +0.03 to +0.53 eV. Within 1.5 eV of the Fermi level it is lowest (0.097) at the lower end of that range.", "The remaining notes are on the crystal's structure and ground state.", "Another structure of this formula, one from OQMD in space group P6_3/mmc, lies 36 meV per atom below the crystal."]}, "run_times": {"this_property": ["Our DFT code, r²SCAN single point with density of states (8 atoms, 12×12×12 k-mesh, 23×23×23 k-mesh for the density of states): 51 s on 16 vCPUs (AMD EPYC)."]}}